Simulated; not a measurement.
{"formula": "NaClO4", "space_group": "Cmcm", "property": "dielectric response", "method": {"name": "r²SCAN perturbation theory, at 0 K", "program": "dft", "known_error": "In our tests against measurements, in r²SCAN, electronic permittivities of main-group and closed-shell compounds were typically 4% too high (65 crystals), and static ones under 20 were 4% off (85, mostly measured at room temperature)."}, "notes": ["The indices and the reflectance, at normal incidence, hold well below the gap and above the vibrations, and the polarisability is by Clausius and Mossotti's relation. A single permittivity is a mean over directions, and the single index and the reflectance follow from the mean electronic permittivity. The principal indices are listed lowest first, and the birefringence is their spread.", "Tensors have x along a and y in the plane of a and b, and a Born tensor is that of the atom at its site's listed position, with a row for each direction of the field. An element's sites are numbered in the structure's order.", "The listed frequencies are harmonic, at Γ and transverse, with each degenerate set given once. Stability away from Γ wasn't calculated.", "The remaining notes are on the crystal's structure and ground state.", "The gap in r²SCAN is typically 20 to 30% too narrow, by our tests."], "values": {"static_permittivity": 4.87, "electronic_permittivity": 2.17, "ionic_permittivity": 2.7, "refractive_index": 1.47, "principal_refractive_indices": [1.468, 1.469, 1.483], "birefringence": 0.015, "reflectance_below_the_gap": 0.037, "electronic_polarisability_Å3_per_formula_unit": 5.31, "static_permittivity_tensor": [[5.1, 0, 0], [0, 5.45, 0], [0, 0, 4.07]], "electronic_permittivity_tensor": [[2.16, 0, 0], [0, 2.2, 0], [0, 0, 2.16]], "born_charges_e": [{"site": "Na", "mean": 1.18, "tensor": [[1.14, 0, 0], [0, 1.26, 0], [0, 0, 1.16]]}, {"site": "Cl", "mean": 3.26, "tensor": [[3.17, 0, 0], [0, 3.29, 0], [0, 0, 3.34]]}, {"site": "O1", "mean": -1.14, "tensor": [[-0.69, 0, 0], [0, -1.16, -0.5], [0, -0.56, -1.56]]}, {"site": "O2", "mean": -1.09, "tensor": [[-1.46, 0.48, 0], [0.48, -1.11, 0], [0, 0, -0.69]]}], "infrared_active_frequencies_cm-1": [117, 122, 151, 152, 191, 484, 600, 611, 650, 963, 1103, 1113, 1134], "permittivity_that_each_adds": [0.41, 0.14, 0.96, 0.45, 0.36, 0.0, 0.03, 0.03, 0.03, 0.0, 0.11, 0.1, 0.09], "other_optical_frequencies_cm-1": [35, 83, 84, 99, 102, 102, 104, 151, 154, 197, 435, 437, 479, 610, 618, 652, 964, 1096, 1111, 1161], "highest_polar_longitudinal_frequency_cm-1": 1207}, "measured": ["Measured: refractive index 1.4617 (orthorhombic, single listed value).", "Measured: refractive index 1.4617 (at 589 nm, anisotropic crystal).", "Measured: size of the birefringence 0.012.", "Measured: static permittivity 5.76 (298 K, at 1 kHz).", "Measured: static permittivity 5.4 (298 K, at 60 MHz).", "Measured: static permittivity 5.4 (293 K)."], "structure": {"cell": {"a": 7.051, "b": 6.375, "c": 7.044}, "sites": [["Na", "4c", 0, 0.1571, 0.25], ["Cl", "4c", 0, 0.6605, 0.25], ["O", "8f", 0, 0.2057, 0.5842], ["O", "8g", 0.1664, 0.5274, 0.25]], "relaxed_in": "r²SCAN", "starting_structure": "a measured one from the Crystallography Open Database"}, "ground_state": {"method": "r²SCAN", "program": "dft", "energy_above_hull_meV_per_atom": 66, "magnetic_order": "none"}, "notes_on_the_results": {"notes": ["Of the 2.70 that the ions add to the mean permittivity, 0.96 comes from the vibration at 151 cm⁻¹ (kinetic energy 81% Na and 14% O), 0.45 from that at 152 cm⁻¹ (52% Na and 44% O) and 0.41 from that at 117 cm⁻¹ (69% O and 30% Na). The polar vibrations' mean frequency, weighted by what each adds and taken over inverse squares, is 156 cm⁻¹.", "The lowest optical vibration's kinetic energy is 56% O, 29% Cl and 15% Na, and the highest one's 56% O and 43% Cl.", "The structure's symmetry forbids piezoelectricity."]}, "run_times": {"this_property": ["r²SCAN DFPT Γ-point phonons, permittivity and Born charges with their ground state (12 atoms, 72 k-points, further k-points of its own for the field's response): 16 s on 16 vCPUs (AMD EPYC)."]}}